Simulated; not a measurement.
{"formula": "C10H17ON", "space_group": "P1", "property": "effective masses", "method": {"name": "r²SCAN+rVV10 without spin–orbit coupling or phonons, as the bare bands' conductivity masses, averaged over each edge's carriers at 300 K", "program": "The DFT code and BoltzTraP2 26.3.1"}, "notes": ["A carrier's mass is the harmonic mean over directions.", "The distance to the next band is the least at one k-point, among the states within 0.1 eV of the edge.", "Values are capped at 50 mₑ. A heavier mass is only rough, and the interpolation's noise can make it far too light.", "Coordinates of k are in the reciprocal axes of the conventional cell.", "The remaining notes are on the crystal's structure and ground state.", "In a crystal of molecules, the gap in r²SCAN+rVV10 was typically 35 to 45% narrower than by G₀W₀ in our tests."], "caution": "Some of these results are doubtful; see the notes after them.", "values": {"electron_mass_mₑ": 2.9, "electron_masses_by_direction_mₑ": {"at 3° from c": 2.3, "at 17° from a": 2.7, "at 14° from the normal to the ac plane": 4.4}, "electron_density_of_states_mass_mₑ": 4.0, "effective_density_of_conduction_states_at_300_K_per_cm3": 2e+20, "conduction_bottom_at": "near k = (0.03, 0.17, −0.16)", "distance_to_the_next_conduction_band_eV": 0.11, "hole_mass_mₑ": 13, "hole_masses_by_direction_mₑ": {"at 8° from a": 5.6, "at 13° from [011]": 21, "at 8° from [01−1]": "over 50"}, "hole_density_of_states_mass_mₑ": 14, "effective_density_of_valence_states_at_300_K_per_cm3": 1.4e+21, "valence_top_at": "Γ", "distance_to_the_next_valence_band_eV": 0.79}, "structure": {"cell": {"a": 5.841, "b": 6.047, "c": 7.329, "alpha": 108.19, "beta": 103.07, "gamma": 100.42}, "sites": [["C", "1a", 0, 0, 0], ["C", "1a", 0.0133, 0.1849, 0.7528], ["C", "1a", 0.4208, 0.564, 0.3239], ["C", "1a", 0.4975, 0.6795, 0.766], ["C", "1a", 0.5485, 0.8184, 0.4796], ["C", "1a", 0.6763, 0.8051, 0.6831], ["C", "1a", 0.7004, 0.2214, 0.9449], ["C", "1a", 0.734, 0.9487, 0.404], ["C", "1a", 0.8425, 0.0551, 0.8438], ["C", "1a", 0.8728, 0.2, 0.5572], ["H", "1a", 0.1132, 0.3651, 0.8646], ["H", "1a", 0.1472, 0.0849, 0.7215], ["H", "1a", 0.2876, 0.9509, 0.379], ["H", "1a", 0.2669, 0.4779, 0.3614], ["H", "1a", 0.3512, 0.5749, 0.1764], ["H", "1a", 0.3452, 0.7602, 0.7712], ["H", "1a", 0.423, 0.488, 0.6719], ["H", "1a", 0.5453, 0.449, 0.3122], ["H", "1a", 0.5871, 0.6913, 0.9181], ["H", "1a", 0.5805, 0.2631, 0.8313], ["H", "1a", 0.5881, 0.1354, 1.0173], ["H", "1a", 0.6353, 0.9576, 0.2616], ["H", "1a", 0.7439, 0.3079, 0.5838], ["H", "1a", 0.8027, 0.6953, 0.6492], ["H", "1a", 0.8275, 0.3892, 0.0585], ["H", "1a", 0.8621, 0.8411, 0.3711], ["H", "1a", 1.0011, 0.2915, 0.4985], ["O", "1a", 0.3706, 0.9497, 0.5098], ["N", "1a", 0.1263, 0.9543, 0.1206]], "relaxed_in": "r²SCAN+rVV10", "starting_structure": "a measured one from the Crystallography Open Database"}, "ground_state": {"method": "r²SCAN+rVV10", "program": "dft", "energy_above_hull_meV_per_atom": 109, "magnetic_order": "none"}, "notes_on_the_results": {"notes": ["The valence band comes within 0.02 eV of its top at a point near k = (0.03, 0.17, −0.16) too.", "Holes, whose edge lies at Γ: 5.60 mₑ at 8° from a, 20.7 at 13° from [011] and 130 at 8° from [01−1], with a harmonic mean of 12.8. Their band comes within 0.02 eV of that edge at a point near k = (0.03, 0.17, −0.16), where the gap counts as direct. Their density-of-states mass, with all bands and valleys, is 14.3 mₑ. At the edge's own wavevector, the next band lies 0.96 eV lower. Among the states within 0.1 eV of the edge, that vertical distance falls to about 0.79 eV.", "The remaining notes are on the crystal's structure and ground state.", "Its volume ends 9% smaller than in the measured structure from which it began. The calculation leaves out thermal and zero-point expansion."], "on_the_method": {"known_error": "We have no test on crystals of molecules or on bands as narrow as its holes', whose masses depend strongly on the functional, and whose real carriers often hop as small polarons."}}, "run_times": {"this_property": ["r²SCAN+rVV10 single point with band energies, 6 runs (29 atoms, 48 k-points): from 6 s (bands at 1 k-point) to 20 s (bands at 320 k-points) on 16 vCPUs (AMD EPYC), summing to 78 s.", "BoltzTraP2, band interpolation and Boltzmann transport (29 atoms, 4 bands, 430 irreducible k-points): 6 s on 4 vCPUs (AMD EPYC).", "Together these used 21 vCPU-minutes."]}}